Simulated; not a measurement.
{"formula": "AgIr(SO4)2", "space_group": "C2/m", "property": "point defect", "of": {"defect": "F on O's site", "site": ["O", "4i", 0.2884, 0, 0.8865]}, "method": {"name": "HSE06 supercell at one k-point, with the atoms held where r²SCAN left them after a search in PBEsol, and corrected for its size", "program": "VASP 6.6.1, with our DFT code for the band gap and the permittivities, and pydefect 0.10.1 for the correction"}, "notes": ["VASP then ran HSE06 on four of the defect's structures and on the perfect cell, with the atoms held. Those are the states that were stable in r²SCAN or might become so, and the hybrid hasn't tested any other charge. The valence-band top is the perfect cell's highest level, moved by r²SCAN's step from its k-point to the true top, and the gap of 3.6 eV is HSE06's by our DFT code. These values leave out spin–orbit coupling, which hardly changes the ground state's gap.", "Only the nearest neighbours are listed, so longer bonds may be left out.", "In such a compound of Ir, HSE06's gap may be too wide as well as too narrow, and the levels' depths err with it.", "The remaining notes are on the crystal's structure and ground state.", "r²SCAN puts Cu's and Ag's filled d levels too high, so such a compound's gap is typically 0.8 to 1.5 eV too narrow, and can close."], "caution": "Some of these results are doubtful; see the notes after them.", "structure": {"cell": {"a": 7.971, "b": 5.164, "c": 7.334, "beta": 93.21}, "sites": [["Ag", "2a", 0, 0, 0], ["Ir", "2c", 0, 0, 0.5], ["S", "4i", 0.3666, 0, 0.7143], ["O", "4i", 0.2544, 0, 0.5464], ["O", "4i", 0.2884, 0, 0.8865], ["O", "8j", 0.0209, 0.2643, 0.2932]], "relaxed_in": "r²SCAN", "starting_structure": "a calculated one, made by putting other elements into a structure from the Materials Project or the Crystallography Open Database and relaxing it with the learned potential PET-OMat"}, "values": {"host_band_gap_eV": 3.62, "stable_charges": [1, -1], "transition_levels": [{"charges": "+1/-1", "above_valence_band_eV": 1.66, "below_conduction_band_eV": 1.96}]}, "ground_state": {"method": "r²SCAN", "program": "our DFT code", "energy_above_hull_meV_per_atom": 0, "magnetic_order": "none"}, "notes_on_the_results": {"notes": ["Charges from +1 to −1 were calculated, in a supercell of 96 atoms whose images lie 10.5 Å apart. There, at one mean-value k-point, away from Γ, VASP relaxed 13 defect structures with PBEsol, and then, with r²SCAN, the best at each charge that the defect held. A relaxation stops, often at its first step in the second functional, once it is predicted to gain under 4 meV more in the first or 8 meV in the second, and that gain is counted. One that runs out of steps may have up to 50 meV left. The size correction (after Kumagai and Oba) uses a static permittivity of 5.0 to 9.9 by axis. Of three sites it is on the one that is lowest at a charge of +1, by 0.45 and 0.55 eV in PBEsol. Its other charges were started only there, and on another site its levels may differ.", "As the Fermi level rises through the gap, the defect's charge goes from +1 to −1. (+1/−1) lies 1.66 eV above the valence-band top and 1.96 eV below the conduction-band bottom. It takes more than one electron at once (negative U), and there the charge 0 lies 1.06 eV higher.", "Counting from the valence-band top, the study from r²SCAN's energies, in the same gap, has (+1/−1) at 1.45 eV.", "At a charge of +1, it has 1 S at 1.55 Å, where O had 1 S at 1.44 Å. At a charge of −1, it has 3 Ag at 2.26 to 2.48 Å, 1 S at 2.54 Å and 2 O at 2.65 to 2.69 Å, where O had 1 S at 1.44 Å, and lies 1.2 Å off the site.", "At a charge of +1, HSE06 leaves a force of 0.7 eV/Å, net of any in the perfect cell, on an atom, so that state might gain up to some tenths of an eV by relaxing."], "on_the_method": {"known_error": "Twenty donors' levels were 0.13 eV from measured ones on average, but the eight deeper than 0.1 eV were 0.3 off and the worst 1.2."}}, "run_times": {"this_property": ["Our DFT code, r²SCAN single point (12 atoms, 64 k-points): 7 s on 4 vCPUs (Intel Xeon 6975P-C).", "Our DFT code, HSE06 single point with band energies (12 atoms, 64 k-points, bands at 3 k-points): 55 s on 16 vCPUs (Intel Xeon).", "Our DFT code, r²SCAN single point with band energies (12 atoms, 147 k-points, bands at 4 k-points): 7 s on 4 vCPUs (AMD EPYC 9R45).", "Our DFT code, r²SCAN DFPT Γ-point phonons, permittivity and Born charges with their ground state (12 atoms, 96 k-points, further k-points of its own for the field's response): 40 s on 16 vCPUs (AMD EPYC).", "pydefect, finite-size charge corrections, 17 runs: 2 to 4 s each on 4 vCPUs, summing to 41 s.", "Its runs, timed or not, include those on the perfect crystal, and the semilocal search for the defect's structures."]}}